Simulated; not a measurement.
{"formula": "Fe3(SO4)2(OH)5·2H2O", "space_group": "P1", "property": "band gap", "method": {"name": "HSE06, without phonons or spin–orbit coupling", "program": "dft", "known_error": "In our tests on 44 magnetic insulators of 3d metals, HSE06 missed the measured gap, mostly an edge of absorption, by 0.7 eV on average, and was usually too wide."}, "notes": ["Whether the gap is direct is judged in the zone of the magnetic cell, which is twice as large as the crystal's primitive cell and folds its bands.", "Excitations within a partly filled d shell can absorb light far below this gap.", "The remaining notes are on the crystal's structure and ground state.", "r²SCAN+U+rVV10 can choose the wrong magnetic order, or give one to a crystal that really has none."], "caution": "The crystal's structure or ground state is in some doubt; see the notes after the results.", "values": {"band_gap_eV": 3.72, "gap_type": "indirect, but nearly direct", "least_direct_gap_eV": 3.75, "sizes_of_the_largest_moments_within_atomic_spheres_μB": {"Fe": 4.07}}, "structure": {"cell": {"a": 6.964, "b": 7.007, "c": 7.072, "alpha": 64.18, "beta": 63.08, "gamma": 62.95}, "sites": [["Fe", "1a", 0, 0, 0], ["Fe", "1a", 0.0041, 0.5253, 0.4784], ["Fe", "1a", 0.4943, 0.0137, 0.4959], ["H", "1a", 0.1299, 0.9594, 0.4499], ["H", "1a", 0.2932, 0.6988, 0.1731], ["H", "1a", 0.3017, 0.3109, 0.216], ["H", "1a", 0.3089, 0.7356, 0.7949], ["H", "1a", 0.6833, 0.2991, 0.1835], ["H", "1a", 0.7037, 0.3233, 0.7927], ["H", "1a", 0.7687, 0.7843, 0.7002], ["H", "1a", 0.901, 0.0921, 0.3944], ["H", "1a", 0.9079, 0.1582, 0.6356], ["S", "1a", 0.2985, 0.3269, 0.8059], ["S", "1a", 0.6772, 0.7002, 0.191], ["O", "1a", 0.1264, 0.7466, 0.2198], ["O", "1a", 0.1565, 0.1916, 0.9928], ["O", "1a", 0.157, 0.5156, 0.6701], ["O", "1a", 0.2564, 0.8988, 0.7557], ["O", "1a", 0.2647, 0.2807, 0.3747], ["O", "1a", 0.3867, 0.415, 0.8931], ["O", "1a", 0.4826, 0.8435, 0.3303], ["O", "1a", 0.4935, 0.1856, 0.6672], ["O", "1a", 0.5901, 0.6075, 0.1092], ["O", "1a", 0.7313, 0.7463, 0.607], ["O", "1a", 0.7369, 0.1354, 0.2299], ["O", "1a", 0.8152, 0.8388, 0.002], ["O", "1a", 0.821, 0.5154, 0.3263], ["O", "1a", 0.8702, 0.2592, 0.7382], ["O", "1a", 0.9675, 0.0236, 0.514]], "relaxed_in": "r²SCAN+U+rVV10 (U = 2.5 eV on Fe)", "starting_structure": "a calculated one from the Materials Cloud three-dimensional crystals database, as copied in the data set Massive Atomic Diversity"}, "ground_state": {"method": "r²SCAN+U+rVV10", "program": "dft", "energy_above_hull_meV_per_atom": 0, "band_gap_eV": 2.65, "magnetic_order": "antiferromagnetic"}, "notes_on_the_results": {"notes": ["The remaining notes are on the crystal's structure and ground state.", "The crystal's relaxation began in space group R3m with 29 atoms in the primitive cell, and didn't keep that symmetry.", "In rougher runs, whose k-points may differ, another magnetic order has nearly the lowest one's energy, and a gap in r²SCAN+U+rVV10 that is about 0.3 eV narrower."]}, "run_times": {"this_property": ["HSE06 single point with band energies (58 atoms, 18 k-points, bands at 6 k-points, spin-polarised): 1.8 min on 32 vCPUs (AMD EPYC)."]}}